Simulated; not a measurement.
{"series": "Core levels after adsorption of SiMe3Cl on hydroxylated amorphous oxides", "what_changes": "the oxide", "about": "These values are gathered from the members' own records, and the series may have further members that aren't given here. A pair of members is compared in the methods that have both. The methods disagree on it if two put it in opposite orders, each by more than any stated margin, and it's otherwise too close to tell if one is within that margin. Signs are counted likewise. A percentage is null where the mean size is within the margin. Agreement between methods doesn't show that they're right.", "quantities": [{"quantity": "Si 2p3/2 binding energy from the clean face's vacuum level, in eV", "methods_and_checks": ["Plane-wave PAW DFT in VASP 6.6.1, as the difference of total energies with and without a core hole, corrected on a surface for the hole's periodic images. Each functional takes the same structure, which r²SCAN+rVV10 in our DFT code relaxed, mostly from a learned potential's proposal. Each element's binding energies are tied to one measured line, so the functionals' agreement on their size shows little, and it's their changes between members that test them. The runs have a frozen core, and on our test molecules r²SCAN's 2p shifts of Al, Si, P and S were on average 6 to 7% larger than all-electron PySCF's, by up to 0.6 eV, and some metals' were off by as large a share or more. A small shift whose initial- and final-state parts nearly cancel can be off by a larger one. A member with unlike atoms of an element gives the sort that its note names. Unless the quantity names an element, that atom can be of another element from one member to the next, as the one that binds comes first. Outside metals each face has its own zero, its vacuum level, so a change of binding energy between faces includes that of their potentials, and spectra wouldn't show it as it stands. Members can differ in their site and coverage, and their own records have the known errors."], "members": [{"member": "amorphous Al₂O₃ with 7.2 OH per nm²", "note": "2p3/2 of Si in SiMe3Cl (which has no bond to the surface), bonded to 3 C and Cl; its sort is unchecked against measurements", "r²SCAN": 106.12, "HSE06": 106.16, "PBEsol": 106.03}, {"member": "amorphous SiO₂ with 4.1 OH per nm²", "note": "2p3/2 of Si in SiMe3Cl (which has no bond to the surface), bonded to 3 C and Cl; its sort is unchecked against measurements", "r²SCAN": 106.77, "HSE06": 106.81, "PBEsol": 106.7}, {"member": "amorphous InGaZnO₄ with 6.9 OH per nm²", "note": "2p3/2 of Si in SiMe3Cl, bonded to 3 C, and to O of the surface; its own record has a doubt; its sort is unchecked against measurements", "r²SCAN": 105.78, "HSE06": 105.88, "PBEsol": 105.66}, {"member": "amorphous HfO₂ with 6.7 OH per nm²", "note": "2p3/2 of Si in SiMe3Cl, bonded to 3 C and Cl; its sort is unchecked against measurements", "r²SCAN": 106.22, "HSE06": 106.27, "PBEsol": 106.12}], "agreement": {"margin": 0.1, "all methods": {"on_each_member's_sign": {"agree": 4, "disagree": 0}, "on_each_pair's_order": {"agree": 5, "disagree": 0, "too_close_to_tell": 1}}, "HSE06 against r²SCAN": {"on_each_member's_sign": {"agree": 4, "disagree": 0}, "on_each_pair's_order": {"agree": 5, "disagree": 0, "too_close_to_tell": 1}, "mean_difference": 0.0575, "mean_absolute_difference_as_percent_of_the_mean_size": 0.1, "mean_absolute_difference_in_changes_between_members_as_percent_of_their_mean_size": 6.2}, "PBEsol against r²SCAN": {"on_each_member's_sign": {"agree": 4, "disagree": 0}, "on_each_pair's_order": {"agree": 5, "disagree": 0, "too_close_to_tell": 1}, "mean_difference": -0.095, "mean_absolute_difference_as_percent_of_the_mean_size": 0.1, "mean_absolute_difference_in_changes_between_members_as_percent_of_their_mean_size": 5.2}}}, {"quantity": "shift from free SiMe3Cl's Si bonded to 3 C and Cl, in eV", "methods_and_checks": ["Plane-wave PAW DFT in VASP 6.6.1, as the difference of total energies with and without a core hole, corrected on a surface for the hole's periodic images. Each functional takes the same structure, which r²SCAN+rVV10 in our DFT code relaxed, mostly from a learned potential's proposal. Each element's binding energies are tied to one measured line, so the functionals' agreement on their size shows little, and it's their changes between members that test them. The runs have a frozen core, and on our test molecules r²SCAN's 2p shifts of Al, Si, P and S were on average 6 to 7% larger than all-electron PySCF's, by up to 0.6 eV, and some metals' were off by as large a share or more. A small shift whose initial- and final-state parts nearly cancel can be off by a larger one. A member with unlike atoms of an element gives the sort that its note names. Unless the quantity names an element, that atom can be of another element from one member to the next, as the one that binds comes first. Outside metals each face has its own zero, its vacuum level, so a change of binding energy between faces includes that of their potentials, and spectra wouldn't show it as it stands. Members can differ in their site and coverage, and their own records have the known errors."], "members": [{"member": "amorphous Al₂O₃ with 7.2 OH per nm²", "note": "2p3/2 of Si in SiMe3Cl (which has no bond to the surface), bonded to 3 C and Cl; counted from free SiMe3Cl's Si bonded to 3 C and Cl; its sort is unchecked against measurements", "r²SCAN": -0.79, "HSE06": -0.79, "PBEsol": -0.86}, {"member": "amorphous SiO₂ with 4.1 OH per nm²", "note": "2p3/2 of Si in SiMe3Cl (which has no bond to the surface), bonded to 3 C and Cl; counted from free SiMe3Cl's Si bonded to 3 C and Cl; its sort is unchecked against measurements", "r²SCAN": -0.14, "HSE06": -0.14, "PBEsol": -0.2}, {"member": "amorphous InGaZnO₄ with 6.9 OH per nm²", "note": "2p3/2 of Si in SiMe3Cl, bonded to 3 C, and to O of the surface; counted from free SiMe3Cl's Si bonded to 3 C and Cl; its own record has a doubt; its sort is unchecked against measurements", "r²SCAN": -1.13, "HSE06": -1.07, "PBEsol": -1.23}, {"member": "amorphous HfO₂ with 6.7 OH per nm²", "note": "2p3/2 of Si in SiMe3Cl, bonded to 3 C and Cl; counted from free SiMe3Cl's Si bonded to 3 C and Cl; its sort is unchecked against measurements", "r²SCAN": -0.7, "HSE06": -0.68, "PBEsol": -0.78}], "agreement": {"margin": 0.1, "all methods": {"on_each_member's_sign": {"agree": 4, "disagree": 0}, "on_each_pair's_order": {"agree": 5, "disagree": 0, "too_close_to_tell": 1}}, "HSE06 against r²SCAN": {"on_each_member's_sign": {"agree": 4, "disagree": 0}, "on_each_pair's_order": {"agree": 5, "disagree": 0, "too_close_to_tell": 1}, "mean_difference": 0.02, "mean_absolute_difference_as_percent_of_the_mean_size": 2.9, "mean_absolute_difference_in_changes_between_members_as_percent_of_their_mean_size": 6.5}, "PBEsol against r²SCAN": {"on_each_member's_sign": {"agree": 4, "disagree": 0}, "on_each_pair's_order": {"agree": 5, "disagree": 0, "too_close_to_tell": 1}, "mean_difference": -0.0775, "mean_absolute_difference_as_percent_of_the_mean_size": 11.2, "mean_absolute_difference_in_changes_between_members_as_percent_of_their_mean_size": 4.2}}}, {"quantity": "Cl 2p3/2 binding energy from the clean face's vacuum level, in eV", "methods_and_checks": ["Plane-wave PAW DFT in VASP 6.6.1, as the difference of total energies with and without a core hole, corrected on a surface for the hole's periodic images. Each functional takes the same structure, which r²SCAN+rVV10 in our DFT code relaxed, mostly from a learned potential's proposal. Each element's binding energies are tied to one measured line, so the functionals' agreement on their size shows little, and it's their changes between members that test them. The runs have a frozen core, and on our test molecules r²SCAN's 2p shifts of Al, Si, P and S were on average 6 to 7% larger than all-electron PySCF's, by up to 0.6 eV, and some metals' were off by as large a share or more. A small shift whose initial- and final-state parts nearly cancel can be off by a larger one. A member with unlike atoms of an element gives the sort that its note names. Unless the quantity names an element, that atom can be of another element from one member to the next, as the one that binds comes first. Outside metals each face has its own zero, its vacuum level, so a change of binding energy between faces includes that of their potentials, and spectra wouldn't show it as it stands. Members can differ in their site and coverage, and their own records have the known errors."], "members": [{"member": "amorphous Al₂O₃ with 7.2 OH per nm²", "note": "2p3/2 of Cl in SiMe3Cl (which has no bond to the surface), bonded to Si; its sort is unchecked against measurements", "r²SCAN": 204.74, "HSE06": 204.71, "PBEsol": 204.68}, {"member": "amorphous SiO₂ with 4.1 OH per nm²", "note": "2p3/2 of Cl in SiMe3Cl (which has no bond to the surface), bonded to Si; its sort is unchecked against measurements", "r²SCAN": 205.44, "HSE06": 205.4, "PBEsol": 205.39}, {"member": "amorphous InGaZnO₄ with 6.9 OH per nm²", "note": "2p3/2 of Cl in SiMe3Cl (which has no bond to the surface); its own record has a doubt; its sort is unchecked against measurements", "r²SCAN": 202.4, "HSE06": 202.39, "PBEsol": 202.46}, {"member": "amorphous HfO₂ with 6.7 OH per nm²", "note": "2p3/2 of Cl in SiMe3Cl, bonded to Si, and to Hf of the surface; its sort is unchecked against measurements", "r²SCAN": 204.66, "HSE06": 204.65, "PBEsol": 204.56}], "agreement": {"margin": 0.1, "all methods": {"on_each_member's_sign": {"agree": 4, "disagree": 0}, "on_each_pair's_order": {"agree": 5, "disagree": 0, "too_close_to_tell": 1}}, "HSE06 against r²SCAN": {"on_each_member's_sign": {"agree": 4, "disagree": 0}, "on_each_pair's_order": {"agree": 5, "disagree": 0, "too_close_to_tell": 1}, "mean_difference": -0.0225, "mean_absolute_difference_as_percent_of_the_mean_size": 0.0, "mean_absolute_difference_in_changes_between_members_as_percent_of_their_mean_size": 1.2}, "PBEsol against r²SCAN": {"on_each_member's_sign": {"agree": 4, "disagree": 0}, "on_each_pair's_order": {"agree": 5, "disagree": 0, "too_close_to_tell": 1}, "mean_difference": -0.0375, "mean_absolute_difference_as_percent_of_the_mean_size": 0.0, "mean_absolute_difference_in_changes_between_members_as_percent_of_their_mean_size": 5.3}}}, {"quantity": "shift from free SiMe3Cl's Cl bonded to Si, in eV", "methods_and_checks": ["Plane-wave PAW DFT in VASP 6.6.1, as the difference of total energies with and without a core hole, corrected on a surface for the hole's periodic images. Each functional takes the same structure, which r²SCAN+rVV10 in our DFT code relaxed, mostly from a learned potential's proposal. Each element's binding energies are tied to one measured line, so the functionals' agreement on their size shows little, and it's their changes between members that test them. The runs have a frozen core, and on our test molecules r²SCAN's 2p shifts of Al, Si, P and S were on average 6 to 7% larger than all-electron PySCF's, by up to 0.6 eV, and some metals' were off by as large a share or more. A small shift whose initial- and final-state parts nearly cancel can be off by a larger one. A member with unlike atoms of an element gives the sort that its note names. Unless the quantity names an element, that atom can be of another element from one member to the next, as the one that binds comes first. Outside metals each face has its own zero, its vacuum level, so a change of binding energy between faces includes that of their potentials, and spectra wouldn't show it as it stands. Members can differ in their site and coverage, and their own records have the known errors."], "members": [{"member": "amorphous Al₂O₃ with 7.2 OH per nm²", "note": "2p3/2 of Cl in SiMe3Cl (which has no bond to the surface), bonded to Si; counted from free SiMe3Cl's Cl bonded to Si; its sort is unchecked against measurements", "r²SCAN": -0.58, "HSE06": -0.59, "PBEsol": -0.65}, {"member": "amorphous SiO₂ with 4.1 OH per nm²", "note": "2p3/2 of Cl in SiMe3Cl (which has no bond to the surface), bonded to Si; counted from free SiMe3Cl's Cl bonded to Si; its sort is unchecked against measurements", "r²SCAN": 0.12, "HSE06": 0.1, "PBEsol": 0.07}, {"member": "amorphous InGaZnO₄ with 6.9 OH per nm²", "note": "2p3/2 of Cl in SiMe3Cl (which has no bond to the surface); counted from free SiMe3Cl's Cl bonded to Si; its own record has a doubt; its sort is unchecked against measurements", "r²SCAN": -2.92, "HSE06": -2.91, "PBEsol": -2.86}, {"member": "amorphous HfO₂ with 6.7 OH per nm²", "note": "2p3/2 of Cl in SiMe3Cl, bonded to Si, and to Hf of the surface; counted from free SiMe3Cl's Cl bonded to Si; its sort is unchecked against measurements", "r²SCAN": -0.66, "HSE06": -0.65, "PBEsol": -0.76}], "agreement": {"margin": 0.1, "all methods": {"on_each_member's_sign": {"agree": 3, "disagree": 0, "too_close_to_tell": 1}, "on_each_pair's_order": {"agree": 5, "disagree": 0, "too_close_to_tell": 1}}, "HSE06 against r²SCAN": {"on_each_member's_sign": {"agree": 3, "disagree": 0, "too_close_to_tell": 1}, "on_each_pair's_order": {"agree": 5, "disagree": 0, "too_close_to_tell": 1}, "mean_difference": -0.0025, "mean_absolute_difference_as_percent_of_the_mean_size": 1.2, "mean_absolute_difference_in_changes_between_members_as_percent_of_their_mean_size": 1.2}, "PBEsol against r²SCAN": {"on_each_member's_sign": {"agree": 3, "disagree": 0, "too_close_to_tell": 1}, "on_each_pair's_order": {"agree": 5, "disagree": 0, "too_close_to_tell": 1}, "mean_difference": -0.04, "mean_absolute_difference_as_percent_of_the_mean_size": 6.5, "mean_absolute_difference_in_changes_between_members_as_percent_of_their_mean_size": 5.4}}}, {"quantity": "C 1s binding energy from the clean face's vacuum level, in eV", "methods_and_checks": ["Plane-wave PAW DFT in VASP 6.6.1, as the difference of total energies with and without a core hole, corrected on a surface for the hole's periodic images. Each functional takes the same structure, which r²SCAN+rVV10 in our DFT code relaxed, mostly from a learned potential's proposal. Each element's binding energies are tied to one measured line, so the functionals' agreement on their size shows little, and it's their changes between members that test them. The runs have a frozen core, and on our test molecules r²SCAN's 2p shifts of Al, Si, P and S were on average 6 to 7% larger than all-electron PySCF's, by up to 0.6 eV, and some metals' were off by as large a share or more. A small shift whose initial- and final-state parts nearly cancel can be off by a larger one. A member with unlike atoms of an element gives the sort that its note names. Unless the quantity names an element, that atom can be of another element from one member to the next, as the one that binds comes first. Outside metals each face has its own zero, its vacuum level, so a change of binding energy between faces includes that of their potentials, and spectra wouldn't show it as it stands. Members can differ in their site and coverage, and their own records have the known errors."], "members": [{"member": "amorphous Al₂O₃ with 7.2 OH per nm²", "note": "1s of C in SiMe3Cl (which has no bond to the surface), bonded to 3 H and Si; the mean of 1 at 288.55 and 2 at 289.25 in r²SCAN; its sort is unchecked against measurements", "r²SCAN": 289.02, "HSE06": 289.05, "PBEsol": 289.0}, {"member": "amorphous SiO₂ with 4.1 OH per nm²", "note": "1s of C in SiMe3Cl (which has no bond to the surface), bonded to 3 H and Si; its sort is unchecked against measurements", "r²SCAN": 289.49, "HSE06": 289.51, "PBEsol": 289.48}, {"member": "amorphous InGaZnO₄ with 6.9 OH per nm²", "note": "1s of C in SiMe3Cl, bonded to 3 H and Si; its own record has a doubt; its sort is unchecked against measurements", "r²SCAN": 288.74, "HSE06": 288.81, "PBEsol": 288.71}, {"member": "amorphous HfO₂ with 6.7 OH per nm²", "note": "1s of C in SiMe3Cl, bonded to 3 H and Si; its sort is unchecked against measurements", "r²SCAN": 289.2, "HSE06": 289.24, "PBEsol": 289.18}], "agreement": {"margin": 0.1, "all methods": {"on_each_member's_sign": {"agree": 4, "disagree": 0}, "on_each_pair's_order": {"agree": 6, "disagree": 0}}, "HSE06 against r²SCAN": {"on_each_member's_sign": {"agree": 4, "disagree": 0}, "on_each_pair's_order": {"agree": 6, "disagree": 0}, "mean_difference": 0.04, "mean_absolute_difference_as_percent_of_the_mean_size": 0.0, "mean_absolute_difference_in_changes_between_members_as_percent_of_their_mean_size": 6.6}, "PBEsol against r²SCAN": {"on_each_member's_sign": {"agree": 4, "disagree": 0}, "on_each_pair's_order": {"agree": 6, "disagree": 0}, "mean_difference": -0.02, "mean_absolute_difference_as_percent_of_the_mean_size": 0.0, "mean_absolute_difference_in_changes_between_members_as_percent_of_their_mean_size": 2.5}}}, {"quantity": "shift from free SiMe3Cl's C bonded to 3 H and Si, in eV", "methods_and_checks": ["Plane-wave PAW DFT in VASP 6.6.1, as the difference of total energies with and without a core hole, corrected on a surface for the hole's periodic images. Each functional takes the same structure, which r²SCAN+rVV10 in our DFT code relaxed, mostly from a learned potential's proposal. Each element's binding energies are tied to one measured line, so the functionals' agreement on their size shows little, and it's their changes between members that test them. The runs have a frozen core, and on our test molecules r²SCAN's 2p shifts of Al, Si, P and S were on average 6 to 7% larger than all-electron PySCF's, by up to 0.6 eV, and some metals' were off by as large a share or more. A small shift whose initial- and final-state parts nearly cancel can be off by a larger one. A member with unlike atoms of an element gives the sort that its note names. Unless the quantity names an element, that atom can be of another element from one member to the next, as the one that binds comes first. Outside metals each face has its own zero, its vacuum level, so a change of binding energy between faces includes that of their potentials, and spectra wouldn't show it as it stands. Members can differ in their site and coverage, and their own records have the known errors."], "members": [{"member": "amorphous Al₂O₃ with 7.2 OH per nm²", "note": "1s of C in SiMe3Cl (which has no bond to the surface), bonded to 3 H and Si; the mean of 1 at -1.59 and 2 at -0.89 in r²SCAN; counted from free SiMe3Cl's C bonded to 3 H and Si; its sort is unchecked against measurements", "r²SCAN": -1.13, "HSE06": -1.12, "PBEsol": -1.2}, {"member": "amorphous SiO₂ with 4.1 OH per nm²", "note": "1s of C in SiMe3Cl (which has no bond to the surface), bonded to 3 H and Si; counted from free SiMe3Cl's C bonded to 3 H and Si; its sort is unchecked against measurements", "r²SCAN": -0.66, "HSE06": -0.66, "PBEsol": -0.72}, {"member": "amorphous InGaZnO₄ with 6.9 OH per nm²", "note": "1s of C in SiMe3Cl, bonded to 3 H and Si; counted from free SiMe3Cl's C bonded to 3 H and Si; its own record has a doubt; its sort is unchecked against measurements", "r²SCAN": -1.4, "HSE06": -1.35, "PBEsol": -1.49}, {"member": "amorphous HfO₂ with 6.7 OH per nm²", "note": "1s of C in SiMe3Cl, bonded to 3 H and Si; counted from free SiMe3Cl's C bonded to 3 H and Si; its sort is unchecked against measurements", "r²SCAN": -0.95, "HSE06": -0.93, "PBEsol": -1.02}], "agreement": {"margin": 0.1, "all methods": {"on_each_member's_sign": {"agree": 4, "disagree": 0}, "on_each_pair's_order": {"agree": 6, "disagree": 0}}, "HSE06 against r²SCAN": {"on_each_member's_sign": {"agree": 4, "disagree": 0}, "on_each_pair's_order": {"agree": 6, "disagree": 0}, "mean_difference": 0.02, "mean_absolute_difference_as_percent_of_the_mean_size": 1.9, "mean_absolute_difference_in_changes_between_members_as_percent_of_their_mean_size": 6.7}, "PBEsol against r²SCAN": {"on_each_member's_sign": {"agree": 4, "disagree": 0}, "on_each_pair's_order": {"agree": 6, "disagree": 0}, "mean_difference": -0.0725, "mean_absolute_difference_as_percent_of_the_mean_size": 7.0, "mean_absolute_difference_in_changes_between_members_as_percent_of_their_mean_size": 3.8}}}, {"quantity": "shift from the substrate's own line, of a surface atom that the species has changed, in eV", "methods_and_checks": ["Plane-wave PAW DFT in VASP 6.6.1, as the difference of total energies with and without a core hole, corrected on a surface for the hole's periodic images. Each functional takes the same structure, which r²SCAN+rVV10 in our DFT code relaxed, mostly from a learned potential's proposal. Each element's binding energies are tied to one measured line, so the functionals' agreement on their size shows little, and it's their changes between members that test them. The runs have a frozen core, and on our test molecules r²SCAN's 2p shifts of Al, Si, P and S were on average 6 to 7% larger than all-electron PySCF's, by up to 0.6 eV, and some metals' were off by as large a share or more. A small shift whose initial- and final-state parts nearly cancel can be off by a larger one. A member with unlike atoms of an element gives the sort that its note names. Unless the quantity names an element, that atom can be of another element from one member to the next, as the one that binds comes first. Outside metals each face has its own zero, its vacuum level, so a change of binding energy between faces includes that of their potentials, and spectra wouldn't show it as it stands. Members can differ in their site and coverage, and their own records have the known errors."], "members": [{"member": "amorphous InGaZnO₄ with 6.9 OH per nm²", "note": "1s of surface O bonded to H and Ga, and to Si of the species; its own record has a doubt; its sort is unchecked against measurements", "r²SCAN": 2.91, "HSE06": 2.94, "PBEsol": 2.74}, {"member": "amorphous HfO₂ with 6.7 OH per nm²", "note": "4f7/2 of surface Hf bonded to 6 O, and to Cl of the species; its sort is unchecked against measurements", "r²SCAN": 0.27, "HSE06": 0.29, "PBEsol": 0.24}], "agreement": {"margin": 0.1, "all methods": {"on_each_member's_sign": {"agree": 2, "disagree": 0}, "on_each_pair's_order": {"agree": 1, "disagree": 0}}, "HSE06 against r²SCAN": {"on_each_member's_sign": {"agree": 2, "disagree": 0}, "on_each_pair's_order": {"agree": 1, "disagree": 0}, "mean_difference": 0.025, "mean_absolute_difference_as_percent_of_the_mean_size": 1.6, "mean_absolute_difference_in_changes_between_members_as_percent_of_their_mean_size": 0.4}, "PBEsol against r²SCAN": {"on_each_member's_sign": {"agree": 2, "disagree": 0}, "on_each_pair's_order": {"agree": 1, "disagree": 0}, "mean_difference": -0.1, "mean_absolute_difference_as_percent_of_the_mean_size": 6.3, "mean_absolute_difference_in_changes_between_members_as_percent_of_their_mean_size": 5.3}}}]}